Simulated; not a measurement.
{"film": "amorphous In–Ga–Zn oxide (In:Ga:Zn = 1:3:6)", "defect": "one H in an oxygen vacancy", "method": "Plane-wave PAW DFT in VASP 6.6.1, with the potentials In_d, Ga_d_GW, Zn, O and H, at 450 eV, in a periodic amorphous cell of about 72 metal atoms, made self-consistent at the one k-point (¼, ¼, ¼). Each run begins with a rough one in PBEsol, which in a charged cell gives a BRMIX warning, as it starts from neutral atoms. Every run is a single point at a structure that r²SCAN relaxed in our DFT code, in a cell that a learned potential had quenched. A defect's structure is a minimum from a search about one site. It needn't be the lowest there, nor its charge the stable one. The cell has one defect for about 100 O, and a uniform background cancels any charge. Its O are matched to the perfect film's by the least movement, which also names any vacant site, and a distance from the defect is from the nearest of that site and its H. r²SCAN and LAK are meta-GGAs, and HSE06 is a screened hybrid. A quadrupole coupling, as NMR sees it, is C_Q = eQV_zz/h, where V_zz is the largest principal value in size of the electric field gradient at the nucleus, with the atoms at rest and no spin. η is that tensor's asymmetry, from 0 to 1, and near 1 the sign of C_Q means little. Q is 2.85783 for ²H, −25.58 for ¹⁷O, 772 for ¹¹⁵In, 107 for ⁷¹Ga and 122 for ⁶⁷Zn, in mb (Pyykkö, Mol. Phys. 116, 1328, 2018), the last good to 8%. The cores are frozen, so their polarisation is left out. The atoms described are any H, any hydroxyl's O, the nearest metal to any H on metal and, where electrons are trapped, the nearby metal or pair of metals whose spheres gain most s electrons in r²SCAN. Beside an H, those must also match the metals that hold the electrons in our DFT code. If that leaves no O or no metal, the most changed one is added, which is that within 4 Å whose 1s level the defect moves most, up or down. In, Ga and Zn count as bonded to O within 2.65, 2.35 and 2.5 Å, and to H within 2.45, 2.2 and 2.25, and H to O within 1.3.", "film's_making": "The film is modelled by 8 cubic, periodic and stoichiometric cells of 154 atoms, with no surface and no hydrogen of their own. A learned potential cooled each from a melt, at 10 K/ps from 1,900 to 700 K, at no pressure. r²SCAN relaxed the cells to zero pressure, though a cube keeps a shear stress of about 1 GPa, and aged them: it put a vacancy (neutral, and +2) or a proton at each O, or a hydride beside each metal atom, relaxed, undid that and relaxed again, and kept any form that was over 0.04 eV lower with no O–O or metal–metal bond. A wider search can still find lower ones. A sputtered or ALD film isn't made so, and its structure may differ.", "known_errors": "Against PySCF's r²SCAN with all electrons in 11 small molecules, the gradients at In, Ga and Zn were on average 10 to 12% too small with the usual potentials, and 2 to 4% with semicore ones, which free the next s and p shells. With either they were about 4% too small at O, and 3% too large at H. In four cells of amorphous InGaZnO₄, semicore potentials raised In's by 10%, Ga's by 9% and Zn's by 4%. No value here is corrected for that. In five defects' cells with the usual potentials, a cutoff of 600 eV or four k-points moved an element's in r²SCAN by under 1% on average. No larger cell was tried, and no second code has repeated a film.", "lab_check": "Against seven measured couplings of Zn, Ga and O in crystalline oxides and hydroxides, r²SCAN's median miss was 20%, which misses our bar of 15%, LAK's 20% and HSE06's 18%. r²SCAN's were 20 to 26% too small at three Ga, 43% at the one Zn, and up to 17% too large at three O. With semicore potentials, which we tried afterwards, its median miss was 18%. We found none at In or H, or in a film.", "series": "Quadrupole couplings: single H atoms in oxygen vacancies in amorphous In–Ga–Zn oxide (In:Ga:Zn = 1:3:6)", "cell": {"name": "cell 5, site 106", "atoms_with_no_defect": "In7 Ga21 Zn42 O84", "side_Å": 12.36, "film's_density_g/cm³": 5.44}, "charge": "−1", "hydrogen_is": "H on metal", "metals_about_the_vacant_site_in_the_perfect_film": "GaZn3", "atoms_within_4_Å_of_the_defect_or_described_below,_by_their_numbers_in_this_cell,_xyz_in_Å": "the vacant site: 0.37 0.05 -0.01; H 153: 0.00 0.00 0.00; Ga 24: -0.97 0.83 -0.93; Zn 28: 0.70 -1.87 -0.29; Zn 29: 0.92 0.44 1.90; O 92: 1.65 -1.24 1.15; O 110: 2.41 1.40 0.86; Zn 67: 1.74 2.07 -0.88; O 118: 0.21 1.73 -2.13; O 114: -1.91 1.93 0.23; O 147: -2.14 -0.23 -1.86; O 93: -0.74 -2.43 -1.45; In 3: 3.59 -0.36 0.59; O 86: 3.23 -0.84 -1.47; O 129: 0.26 2.23 2.56; O 111: -1.91 -0.39 2.83; Zn 51: -0.76 3.15 1.19; O 133: -2.72 -2.27 0.58; O 79: 0.96 3.61 0.13; Zn 30: -2.74 -1.97 -1.30; O 103: 1.69 -3.42 -1.14; Ga 11: -0.49 -1.49 3.55; O 126: 0.81 -0.10 3.87; Zn 52: 0.79 -3.39 2.81", "about_this_form": ["A wider search in r²SCAN has since found a lower form at this site and charge.", "In r²SCAN this form's highest filled level lies over the conduction edge or within 0.3 eV of it, so in a larger cell the band may take its electrons.", "Its H is bonded as at charge +1, and metals nearby trap the two further electrons. Except in Ga-rich films with no In, such forms nearly always lie over their site's form at +1 in HSE06, even with the Fermi level at the conduction edge."], "nuclei": [{"nucleus": "²H of atom 153", "is": "an H on metal", "neighbours_(and_how_many_O_each_metal_has)": "Ga at 1.58 Å (3 O), Zn at 2.02 Å (3 O), Zn at 2.15 Å (4 O); nearest O at 2.37 and 2.72 Å", "C_Q_MHz": {"r²SCAN": 0.073, "LAK": 0.076, "HSE06": 0.072}, "η": {"r²SCAN": 0.27, "LAK": 0.27, "HSE06": 0.3}}, {"nucleus": "¹⁷O of atom 126", "is": "the most changed O within 4 Å", "neighbours_(and_how_many_O_each_metal_has)": "Ga at 1.93 Å (3 O), Zn at 1.98 Å (4 O), Zn at 2.02 Å (4 O), Zn at 2.05 Å (4 O)", "from_the_defect_Å": 3.9, "in_the_perfect_film": "Ga at 1.88 Å (4 O), Zn at 1.99 Å (4 O), Zn at 2.02 Å (4 O), Zn at 2.11 Å (4 O)", "moved_from_there_Å": 0.19, "in_the_perfect_film_in_r²SCAN": {"C_Q_MHz": -1.85, "η": 0.34}, "C_Q_MHz": {"r²SCAN": 1.66, "LAK": 1.54, "HSE06": 1.69}, "η": {"r²SCAN": 0.59, "LAK": 0.67, "HSE06": 0.61}}, {"nucleus": "⁷¹Ga of atom 24", "is": "the nearest metal to an H on metal", "neighbours": "O at 1.83, 1.85 and 1.92 Å; H at 1.58 Å; nearest metal Ga at 2.94 Å", "from_the_defect_Å": 1.58, "in_the_perfect_film": "O at 1.83, 1.83, 1.85 and 1.91 Å; nearest metal Zn at 2.87 Å", "moved_from_there_Å": 0.08, "in_the_perfect_film_in_r²SCAN": {"C_Q_MHz": 11.1, "η": 0.63}, "C_Q_MHz": {"r²SCAN": 10.7, "LAK": 10.7, "HSE06": 11.0}, "η": {"r²SCAN": 0.72, "LAK": 0.71, "HSE06": 0.7}}, {"nucleus": "⁷¹Ga of atom 11", "is": "a metal with a share of the trapped electrons", "neighbours": "O at 1.92, 1.93 and 1.94 Å; nearest metal Zn at 2.41 Å", "from_the_defect_Å": 3.89, "in_the_perfect_film": "O at 1.83, 1.83, 1.88 and 1.88 Å; nearest metal Zn at 2.74 Å", "moved_from_there_Å": 0.34, "s_electrons_gained_in_r²SCAN": 0.15, "in_the_perfect_film_in_r²SCAN": {"C_Q_MHz": -15.9, "η": 0.29}, "C_Q_MHz": {"r²SCAN": -18.6, "LAK": -20.3, "HSE06": -20.6}, "η": {"r²SCAN": 0.9, "LAK": 0.81, "HSE06": 0.82}}, {"nucleus": "⁶⁷Zn of atom 52", "is": "a metal with a share of the trapped electrons", "neighbours": "O at 1.99, 2.05 and 2.11 Å; nearest metal Ga at 2.41 Å", "from_the_defect_Å": 4.47, "in_the_perfect_film": "O at 1.98, 2.04, 2.05, 2.10 and 2.35 Å; nearest metal Zn at 2.96 Å", "moved_from_there_Å": 0.64, "s_electrons_gained_in_r²SCAN": 0.1, "in_the_perfect_film_in_r²SCAN": {"C_Q_MHz": 32.4, "η": 0.1}, "C_Q_MHz": {"r²SCAN": 29.9, "LAK": 30.6, "HSE06": 30.9}, "η": {"r²SCAN": 0.46, "LAK": 0.41, "HSE06": 0.41}}], "other_atoms_within_4_Å": {"columns": "the atom (and its neighbours), its distance from the defect in Å, C_Q in MHz in the perfect film in r²SCAN, the same here in r²SCAN, LAK and HSE06, and η here in r²SCAN", "rows": ["Zn 28 (3 O and 1 H, was 4 O) 1.97 26.3 47.1 47.8 47.9 0.84", "Zn 29 (4 O and 1 H, was 4 O) 2.02 -21.2 37.7 38.3 38.0 0.40", "O 92 (InZn2, was GaZn2) 2.16 4.91 3.79 3.64 3.86 0.66", "O 110 (In2Zn2) 2.59 -3.13 2.02 -1.93 2.15 0.97", "Zn 67 (4 O, was 5 O) 2.59 12.2 16.7 17.2 17.0 0.11", "O 118 (GaZn3) 2.71 -1.94 -2.03 -1.94 -2.13 0.81", "O 114 (Ga2Zn) 2.72 4.39 4.35 4.03 4.54 0.46", "O 147 (Ga2Zn) 2.84 4.74 4.27 3.99 4.46 0.67", "O 93 (InGaZn2) 2.92 -3.12 3.20 3.18 3.15 0.94", "In 3 (6 O, was 5 O) 3.30 -150 -83 -82 -87 0.14", "O 86 (InGaZn) 3.34 4.95 4.09 3.78 4.29 0.25", "O 129 (InZn3) 3.37 -1.81 -1.42 1.36 -1.40 0.94", "O 111 (Ga2Zn) 3.44 4.83 4.79 4.49 4.85 0.34", "Zn 51 (4 O) 3.45 22.2 23.0 23.3 23.4 0.50", "O 133 (GaZn2) 3.59 5.42 5.45 5.10 5.61 0.27", "O 79 (InZn3) 3.61 -2.19 -2.65 -2.54 -2.72 0.12", "Zn 30 (4 O) 3.61 13.1 22.3 22.8 22.8 0.23", "O 103 (InGaZn2) 3.88 3.28 2.72 2.51 2.87 0.76"]}, "run_times": ["r²SCAN ground state, with core levels and field gradients, in VASP, 2 runs (154 atoms): 255 to 549 s each on 16 vCPUs (AMD EPYC).", "LAK ground state, with core levels and field gradients, in VASP (154 atoms): 664 s on 16 vCPUs (AMD EPYC).", "HSE06 ground state, with core levels and field gradients, in VASP (154 atoms): 2,242 s on 16 vCPUs (AMD EPYC)."]}